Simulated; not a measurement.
{"reaction": "[VO₂F₂(OH)]²⁻ + H⁺ + e⁻ ⇌ [VOF₂(OH)₂]²⁻", "what": "Reduction of V(V) with 2 × fluoride, at a net charge of −2, to V(IV), with a proton for each electron", "ligand": {"name": "fluoride", "as_a_neutral_molecule": "HF", "SMILES_without_its_movable_protons,_and_with_its_donors_numbered": "[F-:1]"}, "about": "An equilibrium in water at 25 °C and infinite dilution, of the sort that decides what wet etches, cleans and polishes dissolve and keep in solution. A complex here has one central atom, and is given in its lowest form found, with whatever number of bound waters that has. Ions and ligands are crossed to fill series, so many of these species would really precipitate, polymerise or react further, or form too slowly to be seen, and none of that is considered.", "series": ["Reduction of M(V) with 2 × fluoride, at a net charge of −2, to M(IV), with a proton for each electron", "Reduction of V(V) with 2 × L, at a net charge of −2, to V(IV), with a proton for each electron", "Reduction of V(V) with n × fluoride, at a net charge of −2, to V(IV), with a proton for each electron", "Reduction of V(V) with 2 × fluoride, at a net charge of q, to V(IV), with a proton for each electron"], "method": {"solvent": "There are two models of the water, both inside a continuum. The fuller one gives each solute 12 explicit outer waters, beyond any that are bound to its centre. The other has no outer waters. The continuum has no hydrogen bonds, and hydrates small or highly charged ions too weakly, so without outer waters a reaction that neutralises charge is often too favourable by many powers of ten.", "structures": "The learned potential OrbMol-v2, with a cheap continuum and corrections from DFT, searched the number of bound waters, the donors, the protons' places, the shape and the conformation. The lowest forms were then relaxed in B3LYP-D4 by PySCF, in C-PCM water with SMD's radii, with def2-SVP on H to F, def2-TZVP on heavier atoms (less the main groups' f functions), and diffuse functions on N, chalcogens and halogens. They were ranked by their free energy in ωB97M-V, the main method, less 8 kJ/mol for each bound water, which is our estimate of its gain from outer waters. The lowest was given outer waters, as were any close second and any likely form with one or two more bound waters, which may last only among outer ones. The lowest of those was then taken, by that method and the potential's vibrations, or by DFT's own where those were in doubt. It's used in every method. The model with no outer waters uses the form from which that cluster was begun, which needn't be its own lowest. Except under its clusters, a species is described below as it is with no outer waters.", "outer_waters": "The learned potential searched about 250 arrangements of the outer waters on that form, and B3LYP-D4 relaxed the whole of the likeliest cluster in which the solute keeps its protons and ligands. Its vibrations are from one-sided differences of DFT's forces, less the potential's estimate of their anharmonic error. A solute X has the chemical potential of X(H₂O)₁₂, less that of (H₂O)₁₂ at a twelfth of the liquid's concentration. One minimum so stands for the liquid's many arrangements. Bound waters may come off as it relaxes, which leaves more than 12 outer ones, and those further ones are subtracted at water's own chemical potential. The solute's conformation isn't searched again among the waters, so it may keep an inner hydrogen bond that they would really open. A free ligand, or an ion with only water's ligands, usually has the mean of two or three independent searches. Any CCSD(T) value with outer waters is ωB97M-V's, plus what CCSD(T) changes in the reaction without them, in which each proton is for this counted as H₃O⁺ less H₂O. There is none if a species has another form among the waters.", "free_energies": "All methods share the terms for nuclear motion: a rigid rotor with B3LYP-D4's unscaled harmonic vibrations, from differences of its forces, with Grimme's free-rotor entropy for modes under about 100 cm⁻¹. Small imaginary wavenumbers, which waters' nearly free turns often give, count as real. The terms include the spin's multiplicity and the symmetry number, which for a complex and its clusters is that of its donors on the nearest ideal polyhedron, halved if it's chiral and its ligand isn't. A linear complex has the whole molecule's, if that is larger. Other forms, conformers and orbital degeneracy aren't counted. Solutes are at 1 mol/L, and water is the pure liquid.", "stand_ins": "So it searched again, with a closed-shell element standing in for the centre, for the forms and outer waters of [VO₂F₂(OH)]²⁻, and for the forms and outer waters of [VOF₂(OH)₂]²⁻. DFT relaxed both results with the real element, and the second was taken if it was clearly lower or a new form.", "energies": "Final energies are single points by PySCF, in the def2-TZVPD basis with density fitting, in SMD's continuum of water at 25 °C, with SMD18's radii for Br and I and at least 2 Å for each metal. Elements past Kr have def2's scalar-relativistic core potentials, and there is no other relativity, no spin–orbit coupling and no counterpoise correction. The second continuum is C-PCM, with 1.2 times the van der Waals radii (1.32 Å for H, and at least 2.4 Å for metals) and no surface tensions. The values in a vacuum are on the same structures. There most ions with two or more negative charges don't bind their last electrons, which only the basis holds in. Open shells are unrestricted. Several fillings of the centre's open shell were tried where its levels lie close.", "water": "With outer waters, a water molecule's chemical potential is the step from (H₂O)₁₂ to (H₂O)₁₃, by the means of about 16 searches of each. Without them, it's that of one molecule in the continuum, at 55.34 mol/L.", "electrons": "The electron is at the standard hydrogen electrode, with H₂ gas at 1 bar calculated in the same method.", "properties": "Charges, spins and Wiberg's bond orders are of ωB97M-V's orbitals in SMD, in intrinsic atomic orbitals that are built on the free atoms' Hartree–Fock orbitals. The frontier levels are that calculation's too, where the lowest empty one is often a diffuse state, and the dipole is about the centre of mass.", "tests": "Of 464 species that were searched again with twice the starts, 13 came out over 14 kJ/mol lower with outer waters, which is 2.5 powers of ten in a constant, and 13 as much higher. The largest fall was 25 kJ/mol. Of 925 searches of outer waters on ions that had several, 1 ended over 25 kJ/mol above their middle one, or the lower of two. Such a stray is left out, but wouldn't be noticed in a complex with a ligand, which nearly always has only one. In 189 reactions with no outer waters, ωB97M-V/def2-QZVPPD was 2.9 kJ/mol from the main method on average (4.2% of their free energies' mean size). In 189 reactions with no outer waters, ωB97M-V by Psi4 was 0.9 kJ/mol from the main method on average (1.3% of their free energies' mean size).", "runs": "The runs below include those on rival forms, whose warnings needn't apply to the forms that are used."}, "results": [{"model": "with 12 outer waters", "equation": "[VO₂F₂(OH)]²⁻ + H⁺ + e⁻ ⇌ [VOF₂(OH)₂]²⁻", "known_error": "Against 76 potentials that were measured, or follow from measured constants, ωB97M-V's values with 12 outer waters were 0.20 V off on average (34% of their mean size), with a mean error of +0.12. The other methods' average misses were: PBE0-D3(BJ) 0.19, r²SCAN-D4 0.31, CCSD(T) 0.08 (on 12). Between like-charged cases that differ only in the ion or the ligand, the 104 changes were off by 35% of their measured mean size, and 96% of the 83 of 0.2 V or more had the right sign. Within one oxidation state, the 46 changes were off by 14% of their measured mean size, and 100% of the 35 of 0.2 V or more had the right sign. The check of ωB97M-V, whose marks were 0.3 V, 50% and 85%, was passed. For the 2 with this case's charges, the mean error was −0.12. Too few have this ion or this ligand to give an error for those.", "scatter": "Independent searches of one solute's outer waters scatter by about 6 kJ/mol, which here is a standard deviation of about 0.08 in the value.", "standard potential against the hydrogen electrode, in V": {"ωB97M-V": 1.02, "PBE0-D3(BJ)": 0.9, "r²SCAN-D4": 0.28}, "agreement": "The 3 methods agree in sign, and span 0.74, or 73% of ωB97M-V's value. They share the structures and the model of the water, whose errors aren't in that spread."}, {"model": "with no outer waters", "equation": "[VO₂F₂(OH)]²⁻ + H⁺ + e⁻ ⇌ [VOF₂(OH)₂]²⁻", "known_error": "Against 76 potentials that were measured, or follow from measured constants, ωB97M-V's values with no outer waters were 0.47 V off on average (83% of their mean size), with a mean error of +0.43. The other methods' average misses were: PBE0-D3(BJ) 0.36, r²SCAN-D4 0.27, LC-ωPBE-D3(BJ) 0.44, CCSD(T) 0.29 (on 12). Between like-charged cases that differ only in the ion or the ligand, the 104 changes were off by 29% of their measured mean size, and 99% of the 83 of 0.2 V or more had the right sign. Within one oxidation state, the 46 changes were off by 18% of their measured mean size, and 100% of the 35 of 0.2 V or more had the right sign. The check of ωB97M-V, whose marks were 0.3 V, 50% and 85%, was missed. For the 2 with this case's charges, the mean error was −0.19. Too few have this ion or this ligand to give an error for those.", "standard potential against the hydrogen electrode, in V": {"ωB97M-V": 0.91, "PBE0-D3(BJ)": 0.75, "r²SCAN-D4": 0.18, "LC-ωPBE-D3(BJ)": 0.9}, "agreement": "The 4 methods agree in sign, and span 0.73, or 80% of ωB97M-V's value. They share the structures and the model of the water, whose errors aren't in that spread.", "in_another_continuum": {"ωB97M-V in C-PCM": 0.9}}], "change_per_unit_of_pH_V": -0.059, "free_energy's_parts_kJ_per_mol, with H₂ as the reductant": {"ωB97M-V energy in a vacuum": -110.0, "ωB97M-V SMD solvation": -2.8, "B3LYP-D4 nuclear motion, with spin and symmetry": 24.6, "total with no outer waters": -88.2, "ωB97M-V change to the model with outer waters": -9.8, "total with 12 outer waters": -98.0}, "species": [{"species": "[VO₂F₂(OH)]²⁻", "spin": "singlet", "coordination_number": 5, "shape": "trigonal bipyramidal", "opposite_each_other": ["F and F"], "bonds_to_the_centre": [{"donor": "F", "B3LYP-D4_lengths_Å": [1.902, 1.932], "ωB97M-V_bond_orders": [0.48, 0.44]}, {"donor": "O", "B3LYP-D4_lengths_Å": [1.641, 1.641], "ωB97M-V_bond_orders": [1.67, 1.67]}, {"donor": "OH", "B3LYP-D4_lengths_Å": [1.929], "ωB97M-V_bond_orders": [0.57]}], "ωB97M-V_charges_e": {"V": 1.49, "F, on average": -0.68, "O, on average": -0.76, "OH": -0.6}, "most_positive_proton": {"on": "O", "ωB97M-V_charge_e": 0.373, "B3LYP-D4_bond_length_Å": 0.969}, "ωB97M-V_levels_eV": {"highest filled": -9.904, "lowest empty": 0.717}, "ωB97M-V_dipole_D": 2.3, "ωB97M-V_SMD_solvation_energy_kJ_per_mol": -914.8, "B3LYP-D4_zero_point_energy_kJ_per_mol": 60.2, "symmetry_number": 2, "searched": {"relaxations by the learned potential": 264, "constitutions ranked by DFT": 19, "forms that DFT began to relax": 12}, "B3LYP-D4_harmonic_wavenumbers_cm⁻¹": "115 233 280 288 292 336 346 381 396 448 558 759 893 936 3796", "B3LYP-D4_atoms_Å": "V 0.000 0.000 0.000; F 1.570 0.182 -1.110; F -1.136 -0.062 1.524; O -0.854 1.150 -0.801; O 1.308 0.387 1.365; O -0.357 -1.510 -0.534; H 2.167 0.507 0.934", "forms_compared_with_outer_waters": {"about": "Each is from its own search, and as DFT left it. Their free energies are by ωB97M-V and the learned potential's vibrations, and are unsure by about 10 kJ/mol. ", "forms": [{"form": "[VO₂F₂(OH)]²⁻", "spin": "singlet", "shape": "trigonal bipyramidal", "donors": {"F": 2, "O": 2, "OH": 1}, "free_energy_kJ_per_mol": 0}, {"form": "[VO₂F₂(OH)]²⁻", "spin": "singlet", "shape": "square pyramidal", "donors": {"F": 2, "O": 2, "OH": 1}, "free_energy_kJ_per_mol": 14}]}, "its_clusters_with_outer_waters": [{"hydrogen_bonds_given_to_the_outer_waters": 1, "hydrogen_bonds_taken_from_them": 9, "ωB97M-V_charge_on_them_e": -0.48, "B3LYP-D4_bonds_to_the_centre_Å": {"F": [1.926, 1.949], "O": [1.631, 1.642], "OH": [1.902]}, "ωB97M-V_chemical_potential_less_that_with_no_outer_waters_kJ_per_mol": -25.1}], "the_first_cluster's_B3LYP-D4_atoms_Å": "V 0.000 0.000 0.000; F 1.104 -0.130 -1.602; F -0.644 0.166 1.807; O -0.919 1.221 -0.601; O 1.670 0.293 0.861; O -0.668 -1.469 -0.236; H 2.486 0.264 0.321; O -0.735 2.659 2.931; H -0.652 1.711 2.695; H -1.364 2.982 2.246; O 2.632 2.015 -2.205; H 2.099 2.706 -1.754; H 2.058 1.222 -2.122; O 2.313 -0.365 3.401; H 2.307 0.482 3.869; H 2.056 -0.133 2.470; O 3.149 -1.876 -1.470; H 2.373 -1.297 -1.639; H 3.766 -1.261 -1.031; O 4.216 0.583 -0.458; H 3.795 1.235 -1.069; H 4.756 1.102 0.155; O 1.427 -3.387 0.147; H 0.654 -2.788 0.075; H 2.130 -2.916 -0.357; O 1.758 2.929 1.694; H 1.788 1.977 1.426; H 0.920 2.981 2.210; O -2.435 3.164 0.756; H -2.132 4.026 0.389; H -1.951 2.494 0.224; O -1.239 5.437 -0.361; H -0.953 6.071 0.314; H -0.448 4.865 -0.526; O 0.818 -5.760 -1.097; H 1.046 -6.452 -0.459; H 1.045 -4.913 -0.639; O 0.748 3.574 -0.770; H 0.134 2.810 -0.820; H 1.160 3.456 0.125; O -3.373 0.554 1.985; H -3.418 1.472 1.670; H -2.419 0.342 1.924"}, {"species": "[VOF₂(OH)₂]²⁻", "spin": "doublet", "spins_tried": ["doublet"], "ωB97M-V_⟨S²⟩": 0.759, "coordination_number": 5, "shape": "distorted trigonal bipyramidal", "opposite_each_other": ["F and F"], "bonds_to_the_centre": [{"donor": "F", "B3LYP-D4_lengths_Å": [1.931, 1.941], "ωB97M-V_bond_orders": [0.44, 0.42]}, {"donor": "O", "B3LYP-D4_lengths_Å": [1.635], "ωB97M-V_bond_orders": [1.74]}, {"donor": "OH", "B3LYP-D4_lengths_Å": [1.923, 1.923], "ωB97M-V_bond_orders": [0.59, 0.59]}], "ωB97M-V_charges_e": {"V": 1.46, "F, on average": -0.72, "O": -0.79, "OH, on average": -0.62}, "ωB97M-V_spin_on_the_centre": 1.06, "most_positive_proton": {"on": "O", "ωB97M-V_charge_e": 0.367, "B3LYP-D4_bond_length_Å": 0.969}, "ωB97M-V_levels_eV": {"highest filled": -8.478, "lowest empty": 0.969}, "ωB97M-V_dipole_D": 3.86, "ωB97M-V_SMD_solvation_energy_kJ_per_mol": -917.6, "B3LYP-D4_zero_point_energy_kJ_per_mol": 86.3, "symmetry_number": 2, "searched": {"relaxations by the learned potential": 264, "constitutions ranked by DFT": 14, "forms that DFT began to relax": 14}, "B3LYP-D4_harmonic_wavenumbers_cm⁻¹": "102 200 236 246 267 291 292 400 416 427 459 533 554 734 757 930 3787 3788", "B3LYP-D4_atoms_Å": "V 0.000 0.000 0.000; F -1.421 0.922 0.949; F 1.810 -0.470 -0.480; O -0.856 -0.967 -1.002; O 0.412 -0.787 1.706; O 0.418 1.730 -0.728; H -0.312 -0.597 2.322; H -0.305 2.341 -0.519", "forms_compared_with_outer_waters": {"about": "Each is from its own search, and as DFT left it. Their free energies are by ωB97M-V and the learned potential's vibrations, and are unsure by about 10 kJ/mol. ", "forms": [{"form": "[VOF₂(OH)₂]²⁻", "spin": "doublet", "shape": "square pyramidal", "donors": {"F": 2, "O": 1, "OH": 2}, "free_energy_kJ_per_mol": 0}, {"form": "[VOF₂(OH)₂]²⁻", "spin": "doublet", "shape": "trigonal bipyramidal", "donors": {"F": 2, "O": 1, "OH": 2}, "free_energy_kJ_per_mol": 10}]}, "its_clusters_with_outer_waters": [{"hydrogen_bonds_given_to_the_outer_waters": 0, "hydrogen_bonds_taken_from_them": 8, "ωB97M-V_charge_on_them_e": -0.59, "B3LYP-D4_bonds_to_the_centre_Å": {"F": [1.929, 1.945], "O": [1.619], "OH": [1.929, 1.94]}, "ωB97M-V_chemical_potential_less_that_with_no_outer_waters_kJ_per_mol": -35.0}], "the_first_cluster's_B3LYP-D4_atoms_Å": "V 0.000 0.000 0.000; F 1.218 -1.193 0.902; F 1.600 0.602 -0.927; O -0.853 -0.906 -1.036; O -0.964 0.044 1.670; O -0.609 1.832 -0.196; O 2.960 2.766 2.161; H -0.805 -0.744 2.211; H -1.421 1.993 0.309; H 2.280 3.177 1.575; H 3.319 2.019 1.627; O -3.605 0.568 1.709; H -2.628 0.386 1.645; H -3.692 1.033 2.569; O 1.651 2.031 4.414; H 2.172 2.295 3.609; H 1.878 2.689 5.088; O 0.130 -3.340 2.024; H -0.063 -3.118 2.947; H 0.585 -2.542 1.658; O -4.272 -2.112 1.614; H -4.090 -1.144 1.693; H -3.478 -2.477 1.154; O 2.263 3.002 -2.017; H 2.079 2.084 -1.719; H 1.970 3.525 -1.243; O 3.850 0.686 0.537; H 4.529 1.033 -0.061; H 3.045 0.591 -0.023; O -6.523 -2.535 0.125; H -5.711 -2.388 0.673; H -7.122 -3.031 0.702; O 1.081 3.797 0.425; H 0.411 3.076 0.233; H 0.565 4.580 0.665; O -0.888 2.219 3.288; H -0.866 1.436 2.678; H -0.029 2.187 3.767; O -0.573 2.824 -2.734; H -0.685 2.446 -1.825; H 0.387 2.997 -2.762; O -2.053 -3.115 0.295; H -1.709 -2.369 -0.242; H -1.337 -3.265 0.956; O -3.438 1.983 4.172; H -3.482 1.385 4.933; H -2.470 2.086 3.980"}], "run_times": ["a search by a learned potential (OrbMol-v2, with a cheap continuum), with single points and forces by B3LYP-D4 in C-PCM water in PySCF, 2 runs (11 to 13 atoms): 195 to 236 s each on 8 vCPUs (AMD EPYC, Intel Xeon).", "relaxation of the likeliest forms by B3LYP-D4 in C-PCM water, in PySCF, 4 runs (8 to 13 atoms): 119 to 242 s each on 8 vCPUs (AMD EPYC).", "a search by a learned potential (OrbMol-v2, with a cheap continuum and a closed-shell stand-in for the centre), with single points and forces by B3LYP-D4 in C-PCM water in PySCF, 2 runs (11 to 13 atoms): 114 to 135 s each on 8 vCPUs (AMD EPYC, Intel Xeon).", "a search by a learned potential (OrbMol-v2, with a cheap continuum), with single points by B3LYP-D4 in C-PCM water in PySCF (3 atoms): 18 s on 8 vCPUs (AMD EPYC).", "relaxation of the likeliest forms by B3LYP-D4 in C-PCM water, in PySCF (3 atoms): 17 s on 4 vCPUs (AMD EPYC).", "vibrations by B3LYP-D4 in C-PCM water, in PySCF, 4 runs (2 to 8 atoms): 5 to 158 s each on 4 vCPUs (AMD EPYC).", "def2-TZVPD single points in PySCF, in four functionals in SMD water, and in ωB97M-V also in C-PCM and a vacuum, 7 runs (2 to 8 atoms): 5 to 300 s each on 4 vCPUs (AMD EPYC, Intel Xeon).", "a search for forms with more bound waters by a learned potential (OrbMol-v2, with a cheap continuum), with single points by B3LYP-D4 in C-PCM water in PySCF, 2 runs (11 to 13 atoms): 41 to 44 s each on 8 vCPUs (AMD EPYC, Intel Xeon).", "a search of outer waters by a learned potential (OrbMol-v2, with a cheap continuum), 4 runs (43 to 47 atoms): 477 to 946 s each on 32 vCPUs (AMD EPYC, Intel Xeon).", "relaxation with outer waters by B3LYP-D4 in C-PCM water, in PySCF, 8 runs (43 to 47 atoms): 618 to 1,886 s each on 16 vCPUs (AMD EPYC, Intel Xeon).", "a search of outer waters by a learned potential (OrbMol-v2, with a cheap continuum), with a closed-shell stand-in for the centre, 4 runs (43 to 47 atoms): 857 to 1,189 s each on 32 vCPUs (AMD EPYC).", "def2-TZVPD single points in PySCF, in three functionals in SMD water, 4 runs (43 to 47 atoms): 884 to 1,633 s each on 16 vCPUs (AMD EPYC, Intel Xeon).", "vibrations with outer waters by B3LYP-D4 in C-PCM water, in PySCF, 3 runs (43 to 47 atoms): 1,714 to 2,519 s each on 32 vCPUs (AMD EPYC).", "relaxation by B3LYP-D4 in C-PCM water, in PySCF (2 atoms): 17 s on 4 vCPUs (AMD EPYC)."]}